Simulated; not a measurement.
{"formula": "MgHfZr", "space_group": "I4mm", "property": "plasma frequency and Fermi velocity", "method": {"name": "r²SCAN", "program": "The DFT code and BoltzTraP2 26.3.1", "known_error": "In our tests on 28 metals, its plasma frequencies missed the measured ones by 13% in the median and were mostly too high, most of all in the magnets Fe and FeSn, at 1.7 and 2.6 times the measured."}, "notes": ["BoltzTraP2 interpolated the bands from 264 irreducible k-points. The sums over the Fermi surface are at 300 K, without spin–orbit coupling. The plasma frequency is Drude's, unscreened. All electrons are taken to have one mean free path λ, which isn't calculated. Correlations that make electrons heavier are left out."], "values": {"plasma_frequency_eV": 3.13, "rms_fermi_velocity_1e5_m_per_s": 3.9, "resistivity_times_mean_free_path_1e-16_ohm_m2": 22.2, "lowest_plasma_frequency_eV": 2.33, "highest_plasma_frequency_eV": 3.46, "resistivity_times_mean_free_path_along_best_axis_1e-16_ohm_m2": 17.9, "resistivity_times_mean_free_path_along_worst_axis_1e-16_ohm_m2": 42.7}, "structure": {"cell": {"a": 3.074, "c": 14.616}, "sites": [["Mg", "2a", 0, 0, 0], ["Hf", "2a", 0, 0, 0.3263], ["Zr", "2a", 0, 0, 0.6776]], "relaxed_in": "r²SCAN", "starting_structure": "a calculated one from the Alexandria database"}, "ground_state": {"method": "r²SCAN", "program": "dft", "energy_above_hull_meV_per_atom": 28, "magnetic_order": "none"}, "notes_on_the_results": {"notes": ["The plasma frequency is 3.46 eV in the ab plane and 2.33 along c, with a root mean square of 3.13. On their own k-mesh, these sums have 0.57 states per eV and atom at the Fermi level.", "The resistivity times λ is 17.9 × 10⁻¹⁶ Ω m² in the ab plane and 42.7 along c, with a harmonic mean of 22.2."]}, "run_times": {"this_property": ["r²SCAN single point with band energies, 3 runs (3 atoms, 675 k-points): from 13 s (bands at 108 k-points) to 19 s (bands at 264 k-points) on 4 vCPUs (AMD EPYC), summing to 48 s.", "BoltzTraP2, band interpolation and Boltzmann transport, 2 runs (3 atoms, 3 bands): 5 s (108 irreducible k-points) and 5 s (264 irreducible k-points) on 4 vCPUs (AMD EPYC).", "Together these used 3.9 vCPU-minutes."]}}